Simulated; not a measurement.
{"formula": "RbK3Np2Se6", "space_group": "C2/m", "property": "effective masses", "method": {"name": "r²SCAN+rVV10 without spin–orbit coupling or phonons, as the bare bands' conductivity masses, averaged over each edge's carriers at 300 K", "program": "The DFT code and BoltzTraP2 26.3.1", "known_error": "We have no test on magnets or on bands as narrow as its electrons', whose masses depend strongly on the functional, and whose real carriers often hop as small polarons."}, "notes": ["A carrier's mass is the harmonic mean over directions.", "The distance to the next band is the least at one k-point, among the states within 0.1 eV of the edge.", "The masses are averaged over magnetic domains.", "The moments are held in their order, which a real crystal may have lost at 300 K. Another order, even of nearly the same energy, can halve or double a heavy mass.", "Values are capped at 50 mₑ. A heavier mass is only rough, and the interpolation's noise can make it far too light.", "In reality an actinide's 5f bands are much changed by spin–orbit coupling and by correlation, which are left out, so the figures for any edge that is made of them are only a rough guide.", "The remaining notes are on the crystal's structure and ground state.", "A partly filled 5f shell has several states in r²SCAN, and a calculation can end in one that is up to 0.1 eV per atom above the lowest, with another gap and another ranking of the magnetic orders.", "The ground state's moments on neptunium are the spins alone, without the orbital moments that spin–orbit coupling brings. The real moments on neptunium, and their order, may be quite different, or they may vanish.", "r²SCAN puts the filled 5f levels of neptunium too high and the empty ones too low, so the real gap may be much wider than r²SCAN's.", "With spin–orbit coupling a gap in r²SCAN+rVV10 is usually too narrow, so it needn't be nearer the real one than the gap without.", "r²SCAN+rVV10 can choose the wrong magnetic order, or give one to a crystal that really has none."], "caution": "Some of these results are doubtful; see the notes after them.", "values": {"electron_mass_mₑ": "over 50", "electron_masses_by_direction_mₑ": {"along a": "over 50", "along b": "over 50", "normal to the ab plane": "over 50"}, "electron_density_of_states_mass_mₑ": 17, "effective_density_of_conduction_states_at_300_K_per_cm3": 1.7e+21, "distance_to_the_next_conduction_band_of_its_spin_eV": 0.09, "hole_mass_mₑ": 1.9, "hole_masses_by_direction_mₑ": {"along b": 0.8, "at 6° from c": 3.6, "at 6° from the normal to the bc plane": 13}, "hole_density_of_states_mass_mₑ": 2.5, "effective_density_of_valence_states_at_300_K_per_cm3": 1e+20, "distance_to_the_next_valence_band_of_its_spin_eV": 0.02}, "structure": {"cell": {"a": 19.48, "b": 4.313, "c": 9.263, "beta": 104.09}, "sites": [["Rb", "2a", 0, 0, 0], ["K", "2c", 0, 0, 0.5], ["K", "4i", 0.3459, 0, 0.1636], ["Np", "4i", 0.3308, 0, 0.6641], ["Se", "4i", 0.1771, 0, 0.1362], ["Se", "4i", 0.1779, 0, 0.5563], ["Se", "4i", 0.4724, 0, 0.7249]], "relaxed_in": "r²SCAN+rVV10", "starting_structure": "a calculated one from the Alexandria database"}, "ground_state": {"method": "r²SCAN+rVV10", "program": "dft", "energy_above_hull_meV_per_atom": 46, "magnetic_order": "antiferromagnetic"}, "notes_on_the_results": {"notes": ["Electrons: 80 mₑ along a, 120 along b and 760 normal to the ab plane, with a harmonic mean of 140. Their density-of-states mass, with all bands and valleys, is 16.7 mₑ. At the edge's own wavevector, the next band of its spin lies 0.12 eV higher. Among the states within 0.1 eV of the edge, that vertical distance falls to about 0.09 eV.", "The gap of these bands, 0.90 eV, is well under HSE06's, 1.76, so their edges may be other states than the real ones, or have other shapes.", "The magnetic cell is twice as large as the crystal's primitive cell. That folds the bands, so the next band can be the same one, brought from another wavevector.", "The remaining notes are on the crystal's structure and ground state.", "The ground state's band edges weren't searched for again with spin–orbit coupling, so its gap with that may be too wide."]}, "run_times": {"this_property": ["r²SCAN+rVV10 single point with band energies, 5 runs (24 atoms, 60 k-points, spin-polarised): from 8.9 min (bands at 38 k-points) to 15 min (bands at 240 k-points) on 16 vCPUs (AMD EPYC), summing to 58 min.", "BoltzTraP2, band interpolation and Boltzmann transport (24 atoms, 24 bands, 505 irreducible k-points): 6 s on 4 vCPUs (Intel Xeon).", "Together these used 15 vCPU-hours."]}}